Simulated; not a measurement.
{"formula": "CaSbAsO6", "space_group": "P-31c", "property": "effective masses", "method": {"name": "r²SCAN without spin–orbit coupling or phonons, as the bare bands' conductivity masses, averaged over each edge's carriers at 300 K", "program": "The DFT code and BoltzTraP2 26.3.1", "known_error": "We have no test on bands as narrow as its holes', whose masses depend strongly on the functional, and whose real carriers often hop as small polarons, while in our tests the electrons' masses of 12 semiconductors were 8% off HSE06's."}, "notes": ["A carrier's mass is the harmonic mean over directions.", "The distance to the next band is the least at one k-point, among the states within 0.1 eV of the edge.", "Coordinates of k are in the reciprocal axes of the conventional cell.", "The remaining notes are on the crystal's structure and ground state.", "The gap in r²SCAN is typically 20 to 30% too narrow, by our tests."], "values": {"electron_mass_mₑ": 0.45, "electron_masses_by_direction_mₑ": {"in the ab plane": 0.4, "along c": 0.6}, "electron_density_of_states_mass_mₑ": 0.45, "effective_density_of_conduction_states_at_300_K_per_cm3": 7.5e+18, "conduction_bottom_at": "Γ", "distance_to_the_next_conduction_band_eV": 0.78, "hole_mass_mₑ": 5.8, "hole_masses_by_direction_mₑ": {"in the ab plane": 8.6, "along c": 3.5}, "hole_density_of_states_mass_mₑ": 9.4, "effective_density_of_valence_states_at_300_K_per_cm3": 7.3e+20, "valence_top_at": "near k = (0.34, 0.31, 0.48)", "distance_to_the_next_valence_band_eV": 0.0}, "structure": {"cell": {"a": 5.058, "c": 10.092}, "sites": [["Ca", "2b", 0, 0, 0], ["Sb", "2c", "1/3", "2/3", 0.25], ["As", "2d", "2/3", "1/3", 0.25], ["O", "12i", 0.021, 0.3829, 0.6453]], "relaxed_in": "r²SCAN", "starting_structure": "a calculated one from the Alexandria database"}, "ground_state": {"method": "r²SCAN", "program": "dft", "energy_above_hull_meV_per_atom": 15, "magnetic_order": "none"}, "run_times": {"this_property": ["r²SCAN single point with band energies, 2 runs (18 atoms, 48 k-points): 10 s (bands at 1 k-point) and 13 s (bands at 35 k-points) on 4 vCPUs (AMD EPYC).", "r²SCAN single point with band energies, 4 runs (18 atoms, 48 k-points): from 14 s (bands at 155 k-points) to 32 s (bands at 320 k-points) on 16 vCPUs (AMD EPYC), summing to 77 s.", "BoltzTraP2, band interpolation and Boltzmann transport (18 atoms, 9 bands, 361 irreducible k-points): 6 s on 4 vCPUs (AMD EPYC).", "Together these used 22 vCPU-minutes."]}}